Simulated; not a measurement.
{"formula": "RbClO3", "space_group": "R3m", "property": "the optical frequencies, with the atoms that move in each", "method": {"name": "lattice dynamics at Γ, starting from the crystal as relaxed in vdW-DF-cx", "program": "VASP 6.6.1", "run_in": "vdW-DF-cx", "as_run": ["VASP calculated the vibrations at Γ from displacements in vdW-DF-cx, for the relaxed crystal."], "in_general": "The harmonic frequencies at the zone centre of the primitive cell are calculated in the ground state's own method and magnetic order, for a metal or an insulator. They leave out the longitudinal shift, anharmonicity and the rest of the zone, so they can't show that a crystal is stable. Against 15 or more crystals' measurements, r²SCAN's and HSE06's highest frequency was typically 2 or 3% off, more if soft. Our DFT code gives the force constants, or VASP the forces on displaced atoms, from which our own scripts take them. The scripts impose the crystal's symmetry and the acoustic sum rule, and find the modes."}, "notes": ["VASP calculated the vibrations at Γ from displacements in vdW-DF-cx, for the relaxed crystal."], "values": {"lowest_optical_vibration_at_Γ_in_cm⁻¹": 76, "highest_vibration_at_Γ_without_the_longitudinal_shift_in_cm⁻¹": 889}, "structure": {"cell": {"a": 6.068, "c": 8.189}, "sites": [["Rb", "3a", 0, 0, 0], ["Cl", "3a", 0, 0, 0.4644], ["O", "9b", 0.133, 0.867, 0.3939]], "relaxed_in": "vdW-DF-cx", "starting_structure": "a measured one from the Crystallography Open Database"}, "notes_on_the_results": {"notes": ["Optical vibrations at Γ in cm⁻¹, each with the element that has the largest share of its kinetic energy: 76 (49% Rb), 100 (×2, 49% Rb), 129 (100% O), 145 (×2, 94% O), 455 (×2, 87% O), 577 (70% O), 889 (×2, 61% O), 889 (72% O). In a polar crystal these are the transverse frequencies.", "Each element's frequency in cm⁻¹, if one of its atoms moved in every primitive cell, all in step, with the other atoms held, as a root mean square over sites and directions: Rb 66, Cl 576 and O 494. The root mean square of all the frequencies at Γ, with the three acoustic ones as zero, is 462 cm⁻¹."]}, "run_times": {"this_calculation": ["VASP, vdW-DF-cx forces in one displaced cell for Γ phonons, 8 runs (5 atoms, 108 k-points): 25 to 50 s each on 16 vCPUs, summing to 4.5 min."]}}